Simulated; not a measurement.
{"material": "amorphous Zr₀.₉P₀.₁O₂.₀₅ on 4H-SiC", "family": "amorphous insulators on GaN and silicon carbide", "design": {"channel": "4H-SiC", "host": "Zr", "guest": "P", "share": 0.1, "nitrogen": 0}, "what": "one periodic stack of amorphous Zr₀.₉P₀.₁O₂.₀₅ and 4H-SiC(0001), with two interfaces", "formula": "Zr31C120H24O84P4Si120", "method": "Quenched from the melt with the learned potential PET-MAD, and partly relaxed in r²SCAN with the channel's inner planes held. The barriers use this stack's line-up, HSE06 edges for the channel, and dielectric-dependent PBE0 edges for the vibrating glass. The channel is two mirrored halves, whose backs are capped with hydrogen and face each other across a gap.", "check_against_measurements": {"summary": "Barriers for holes were compared with 18 photoemission values from three groups, mostly of simple oxides on GaN. A change of insulator within one group's values was 0.63 eV off, against 1.03 eV for predicting no change, but among the metal oxides alone it was hardly better than predicting no change. Barriers for electrons failed the same check (1.6 eV off, no better than no change), and oxynitrides, the interface's own dipole and the other properties are unchecked.", "properties": {"barrier for holes": {"bar": "missed, with an error in a change of 0.63 eV, where 0.5 was allowed and predicting no change gives 1.03", "least_change_taken_as_resolved": "0.65 eV"}}, "failed": {"barrier for electrons": "an error in a change of 1.63 eV, against a bar of 0.50 and 1.60 for predicting no change"}}, "known_limit": "Against 12 measured cases on GaN and SiC, ten of this method's conduction edges were within about 0.8 eV, as often high as low. MgO's was about 3 eV too low, and that of an oxide of Al and Ti 1.5 eV too high. So a change in the barrier for electrons between insulators was no better than predicting none.", "caveats": ["By our own rule, a cell is partly crystallised if its cations' strongest Bragg peak is over half a perfect crystal's. Glassy ones have 0.15 to 0.4 of it, and some lie between.", "The hybrid's gaps of these glasses can miss those of real films by about 2 eV either way. Silica's is 9.9 eV against a measured 8.9 (Afanas'ev and Stesmans, 2000), and MgO's barriers on GaN are 2.3 eV for holes and 0.1 for electrons, against a measured 1.2 and 2.8 (Supardan and colleagues, 2019)."], "quench_ps": 13.8, "partly_crystallised": false, "strongest_bragg_peak_of_the_cations": 0.266, "barriers_ev": {"electrons": 0.62, "holes": 2.039}, "r2scan_gap_at_one_k_point_ev": 2.426, "largest_force_left_ev_angstrom": 0.105, "structure_from_learned_potential": {"lattice_angstrom": [[9.228, 5.328, 0.0], [-9.228, 5.328, 0.0], [0.0, 0.0, 46.966]], "sites_fractional": [["Si", 0.9985, 0.5056, 0.5833], ["Si", 0.1682, 0.8334, 0.5855], ["Si", 0.9971, 0.004, 0.5856], ["Si", 0.1673, 0.3338, 0.5839], ["Si", 0.3311, 0.6628, 0.5849], ["Si", 0.3315, 0.1666, 0.5841], ["Si", 0.5017, 0.5025, 0.5827], ["Si", 0.6659, 0.8338, 0.5836], ["Si", 0.5011, 0.0011, 0.5838], ["Si", 0.6656, 0.3342, 0.583], ["Si", 0.8323, 0.6718, 0.585], ["Si", 0.8357, 0.1715, 0.5835], ["C", 0.1676, 0.6684, 0.5709], ["C", 0.3327, 1.0, 0.5707], ["C", 0.1647, 0.1669, 0.5709], ["C", 0.3323, 0.4997, 0.5702], ["C", 0.4967, 0.8312, 0.5711], ["C", 0.4982, 0.3329, 0.5703], ["C", 0.667, 0.6684, 0.5696], ["C", 0.8331, 0.0033, 0.5704], ["C", 0.6677, 0.1675, 0.5701], ["C", 0.8323, 0.5038, 0.5703], ["C", 0.0025, 0.8379, 0.572], ["C", 0.0022, 0.3385, 0.5706], ["Si", 0.167, 0.6673, 0.5303], ["Si", 0.3327, 0.9997, 0.5304], ["Si", 0.166, 0.1663, 0.5303], ["Si", 0.3329, 0.5001, 0.53], ["Si", 0.499, 0.8325, 0.5304], ["Si", 0.4995, 0.333, 0.53], ["Si", 0.667, 0.6669, 0.5299], ["Si", 0.8335, 0.0006, 0.5302], ["Si", 0.6668, 0.1664, 0.53], ["Si", 0.8331, 0.5011, 0.5301], ["Si", 0.0007, 0.8346, 0.5309], ["Si", 0.0005, 0.3343, 0.5301], ["C", 0.1667, 0.5, 0.5166], ["C", 0.3333, 0.8333, 0.5166], ["C", 0.1667, 1.0, 0.5166], ["C", 0.3333, 0.3333, 0.5166], ["C", 0.5, 0.6667, 0.5166], ["C", 0.5, 0.1667, 0.5166], ["C", 0.6667, 0.5, 0.5166], ["C", 0.8333, 0.8333, 0.5166], ["C", 0.6667, 1.0, 0.5166], ["C", 0.8333, 0.3333, 0.5166], ["C", 0.0, 0.6667, 0.5166], ["C", 0.0, 0.1667, 0.5166], ["Si", 0.1667, 0.5, 0.4763], ["Si", 0.3333, 0.8333, 0.4763], ["Si", 0.1667, 1.0, 0.4763], ["Si", 0.3333, 0.3333, 0.4763], ["Si", 0.5, 0.6667, 0.4763], ["Si", 0.5, 0.1667, 0.4763], ["Si", 0.6667, 0.5, 0.4763], ["Si", 0.8333, 0.8333, 0.4763], ["Si", 0.6667, 1.0, 0.4763], ["Si", 0.8333, 0.3333, 0.4763], ["Si", 0.0, 0.6667, 0.4763], ["Si", 0.0, 0.1667, 0.4763], ["C", 0.1667, 0.6667, 0.4628], ["C", 0.3333, 0.0, 0.4628], ["C", 0.1667, 0.1667, 0.4628], ["C", 0.3333, 0.5, 0.4628], ["C", 0.5, 0.8333, 0.4628], ["C", 0.5, 0.3333, 0.4628], ["C", 0.6667, 0.6667, 0.4628], ["C", 0.8333, 0.0, 0.4628], ["C", 0.6667, 0.1667, 0.4628], ["C", 0.8333, 0.5, 0.4628], ["C", 0.0, 0.8333, 0.4628], ["C", 0.0, 0.3333, 0.4628], ["Si", 0.1667, 0.6667, 0.4227], ["Si", 0.3333, 0.0, 0.4227], ["Si", 0.1667, 0.1667, 0.4227], ["Si", 0.3333, 0.5, 0.4227], ["Si", 0.5, 0.8333, 0.4227], ["Si", 0.5, 0.3333, 0.4227], ["Si", 0.6667, 0.6667, 0.4227], ["Si", 0.8333, 0.0, 0.4227], ["Si", 0.6667, 0.1667, 0.4227], ["Si", 0.8333, 0.5, 0.4227], ["Si", 0.0, 0.8333, 0.4227], ["Si", 0.0, 0.3333, 0.4227], ["C", 1.0, 0.5, 0.4094], ["C", 0.1667, 0.8333, 0.4094], ["C", 0.0, 0.0, 0.4094], ["C", 0.1667, 0.3333, 0.4094], ["C", 0.3333, 0.6667, 0.4094], ["C", 0.3333, 0.1667, 0.4094], ["C", 0.5, 0.5, 0.4094], ["C", 0.6667, 0.8333, 0.4094], ["C", 0.5, 1.0, 0.4094], ["C", 0.6667, 0.3333, 0.4094], ["C", 0.8333, 0.6667, 0.4094], ["C", 0.8333, 0.1667, 0.4094], ["Si", 1.0, 0.5, 0.3691], ["Si", 0.1667, 0.8333, 0.3691], ["Si", 0.0, 0.0, 0.3691], ["Si", 0.1667, 0.3333, 0.3691], ["Si", 0.3333, 0.6667, 0.3691], ["Si", 0.3333, 0.1667, 0.3691], ["Si", 0.5, 0.5, 0.3691], ["Si", 0.6667, 0.8333, 0.3691], ["Si", 0.5, 1.0, 0.3691], ["Si", 0.6667, 0.3333, 0.3691], ["Si", 0.8333, 0.6667, 0.3691], ["Si", 0.8333, 0.1667, 0.3691], ["C", 0.1667, 0.6667, 0.3556], ["C", 0.3333, 0.0, 0.3556], ["C", 0.1667, 0.1667, 0.3556], ["C", 0.3333, 0.5, 0.3556], ["C", 0.5, 0.8333, 0.3556], ["C", 0.5, 0.3333, 0.3556], ["C", 0.6667, 0.6667, 0.3556], ["C", 0.8333, 0.0, 0.3556], ["C", 0.6667, 0.1667, 0.3556], ["C", 0.8333, 0.5, 0.3556], ["C", 0.0, 0.8333, 0.3556], ["C", 0.0, 0.3333, 0.3556], ["H", 0.1667, 0.6667, 0.3328], ["H", 0.3333, 0.0, 0.3328], ["H", 0.1667, 0.1667, 0.3328], ["H", 0.3333, 0.5, 0.3328], ["H", 0.5, 0.8333, 0.3328], ["H", 0.5, 0.3333, 0.3328], ["H", 0.6667, 0.6667, 0.3328], ["H", 0.8333, 0.0, 0.3328], ["H", 0.6667, 0.1667, 0.3328], ["H", 0.8333, 0.5, 0.3328], ["H", 0.0, 0.8333, 0.3328], ["H", 0.0, 0.3333, 0.3328], ["Si", 0.9976, 0.5058, 0.9986], ["Si", 0.1665, 0.8356, 0.9993], ["Si", 0.9948, 0.0066, 0.0003], ["Si", 0.1672, 0.3394, 0.9992], ["Si", 0.3362, 0.6733, 0.9983], ["Si", 0.334, 0.1696, 0.9998], ["Si", 0.5034, 0.5051, 0.0006], ["Si", 0.6672, 0.8363, 0.0011], ["Si", 0.5021, 0.0033, 0.0002], ["Si", 0.664, 0.3362, 0.0017], ["Si", 0.8321, 0.6701, 0.9997], ["Si", 0.8321, 0.1742, 0.9994], ["C", 0.1666, 0.6688, 0.0123], ["C", 0.3331, 0.0023, 0.0125], ["C", 0.1662, 0.171, 0.0122], ["C", 0.3339, 0.5043, 0.0121], ["C", 0.4998, 0.8359, 0.0139], ["C", 0.498, 0.3357, 0.0142], ["C", 0.6681, 0.6702, 0.0139], ["C", 0.8313, 0.0063, 0.0138], ["C", 0.6661, 0.1705, 0.0139], ["C", 0.8325, 0.5037, 0.0135], ["C", 0.9997, 0.8391, 0.0124], ["C", 0.0013, 0.3394, 0.0123], ["Si", 0.1668, 0.6668, 0.053], ["Si", 0.3333, 0.0002, 0.0532], ["Si", 0.1666, 0.1676, 0.0533], ["Si", 0.3331, 0.5009, 0.0531], ["Si", 0.4996, 0.8335, 0.0537], ["Si", 0.4996, 0.3336, 0.0539], ["Si", 0.667, 0.667, 0.0538], ["Si", 0.8328, 0.0012, 0.0538], ["Si", 0.6666, 0.1669, 0.0538], ["Si", 0.8335, 0.5008, 0.0536], ["Si", 0.9999, 0.8344, 0.0532], ["Si", 0.0005, 0.3347, 0.0531], ["C", 0.1667, 0.5, 0.0669], ["C", 0.3333, 0.8333, 0.0669], ["C", 0.1667, 1.0, 0.0669], ["C", 0.3333, 0.3333, 0.0669], ["C", 0.5, 0.6667, 0.0669], ["C", 0.5, 0.1667, 0.0669], ["C", 0.6667, 0.5, 0.0669], ["C", 0.8333, 0.8333, 0.0669], ["C", 0.6667, 1.0, 0.0669], ["C", 0.8333, 0.3333, 0.0669], ["C", 0.0, 0.6667, 0.0669], ["C", 0.0, 0.1667, 0.0669], ["Si", 0.1667, 0.5, 0.1072], ["Si", 0.3333, 0.8333, 0.1072], ["Si", 0.1667, 1.0, 0.1072], ["Si", 0.3333, 0.3333, 0.1072], ["Si", 0.5, 0.6667, 0.1072], ["Si", 0.5, 0.1667, 0.1072], ["Si", 0.6667, 0.5, 0.1072], ["Si", 0.8333, 0.8333, 0.1072], ["Si", 0.6667, 1.0, 0.1072], ["Si", 0.8333, 0.3333, 0.1072], ["Si", 0.0, 0.6667, 0.1072], ["Si", 0.0, 0.1667, 0.1072], ["C", 0.1667, 0.6667, 0.1206], ["C", 0.3333, 0.0, 0.1206], ["C", 0.1667, 0.1667, 0.1206], ["C", 0.3333, 0.5, 0.1206], ["C", 0.5, 0.8333, 0.1206], ["C", 0.5, 0.3333, 0.1206], ["C", 0.6667, 0.6667, 0.1206], ["C", 0.8333, 0.0, 0.1206], ["C", 0.6667, 0.1667, 0.1206], ["C", 0.8333, 0.5, 0.1206], ["C", 0.0, 0.8333, 0.1206], ["C", 0.0, 0.3333, 0.1206], ["Si", 0.1667, 0.6667, 0.1608], ["Si", 0.3333, 0.0, 0.1608], ["Si", 0.1667, 0.1667, 0.1608], ["Si", 0.3333, 0.5, 0.1608], ["Si", 0.5, 0.8333, 0.1608], ["Si", 0.5, 0.3333, 0.1608], ["Si", 0.6667, 0.6667, 0.1608], ["Si", 0.8333, 0.0, 0.1608], ["Si", 0.6667, 0.1667, 0.1608], ["Si", 0.8333, 0.5, 0.1608], ["Si", 0.0, 0.8333, 0.1608], ["Si", 0.0, 0.3333, 0.1608], ["C", 1.0, 0.5, 0.1741], ["C", 0.1667, 0.8333, 0.1741], ["C", 0.0, 0.0, 0.1741], ["C", 0.1667, 0.3333, 0.1741], ["C", 0.3333, 0.6667, 0.1741], ["C", 0.3333, 0.1667, 0.1741], ["C", 0.5, 0.5, 0.1741], ["C", 0.6667, 0.8333, 0.1741], ["C", 0.5, 1.0, 0.1741], ["C", 0.6667, 0.3333, 0.1741], ["C", 0.8333, 0.6667, 0.1741], ["C", 0.8333, 0.1667, 0.1741], ["Si", 1.0, 0.5, 0.2144], ["Si", 0.1667, 0.8333, 0.2144], ["Si", 0.0, 0.0, 0.2144], ["Si", 0.1667, 0.3333, 0.2144], ["Si", 0.3333, 0.6667, 0.2144], ["Si", 0.3333, 0.1667, 0.2144], ["Si", 0.5, 0.5, 0.2144], ["Si", 0.6667, 0.8333, 0.2144], ["Si", 0.5, 1.0, 0.2144], ["Si", 0.6667, 0.3333, 0.2144], ["Si", 0.8333, 0.6667, 0.2144], ["Si", 0.8333, 0.1667, 0.2144], ["C", 0.1667, 0.6667, 0.2279], ["C", 0.3333, 0.0, 0.2279], ["C", 0.1667, 0.1667, 0.2279], ["C", 0.3333, 0.5, 0.2279], ["C", 0.5, 0.8333, 0.2279], ["C", 0.5, 0.3333, 0.2279], ["C", 0.6667, 0.6667, 0.2279], ["C", 0.8333, 0.0, 0.2279], ["C", 0.6667, 0.1667, 0.2279], ["C", 0.8333, 0.5, 0.2279], ["C", 0.0, 0.8333, 0.2279], ["C", 0.0, 0.3333, 0.2279], ["H", 0.1667, 0.6667, 0.2507], ["H", 0.3333, 0.0, 0.2507], ["H", 0.1667, 0.1667, 0.2507], ["H", 0.3333, 0.5, 0.2507], ["H", 0.5, 0.8333, 0.2507], ["H", 0.5, 0.3333, 0.2507], ["H", 0.6667, 0.6667, 0.2507], ["H", 0.8333, 0.0, 0.2507], ["H", 0.6667, 0.1667, 0.2507], ["H", 0.8333, 0.5, 0.2507], ["H", 0.0, 0.8333, 0.2507], ["H", 0.0, 0.3333, 0.2507], ["O", 0.1704, 0.3255, 0.6197], ["O", 0.3514, 0.4537, 0.7337], ["O", 0.5552, 0.8419, 0.7879], ["Zr", 0.9006, 0.2828, 0.7525], ["O", 0.7127, 0.1055, 0.7355], ["Zr", 0.9967, 0.711, 0.9378], ["O", 0.8401, 0.6729, 0.9648], ["O", 0.8813, 0.7506, 0.8852], ["Zr", 0.483, 0.343, 0.941], ["O", 0.7152, 0.4003, 0.8273], ["O", 0.8792, 0.9559, 0.742], ["O", 0.1187, 0.7677, 0.8959], ["Zr", 0.1218, 0.9031, 0.8091], ["O", 0.12, 0.4231, 0.9147], ["Zr", 0.8111, 0.83, 0.6464], ["O", 0.5099, 0.7551, 0.7331], ["Zr", 0.7318, 0.3697, 0.8743], ["O", 0.3438, 0.1798, 0.9649], ["Zr", 0.5254, 0.852, 0.9426], ["O", 0.7929, 0.1303, 0.7894], ["Zr", 0.3593, 0.0215, 0.6437], ["O", 0.2255, 0.0234, 0.682], ["O", 0.1002, 0.9154, 0.854], ["O", 0.501, 0.1748, 0.6712], ["O", 0.2639, 0.6296, 0.8597], ["O", 0.3532, 0.6891, 0.9635], ["O", 0.7805, 0.2235, 0.9024], ["Zr", 0.1879, 0.4297, 0.7106], ["O", 0.8423, 0.0967, 0.8422], ["O", 0.6695, 0.8355, 0.9667], ["O", 0.0258, 0.2345, 0.7257], ["O", 0.102, 0.501, 0.74], ["O", 0.7918, 0.1877, 0.672], ["O", 0.4945, 0.5033, 0.6172], ["Zr", 0.3993, 0.2173, 0.7633], ["Zr", 0.4753, 0.605, 0.7642], ["Zr", 0.872, 0.785, 0.7601], ["O", 0.4714, 0.9745, 0.7111], ["O", 0.5164, 0.5037, 0.966], ["O", 0.0474, 0.4165, 0.6627], ["Zr", 0.1637, 0.6397, 0.6497], ["O", 0.9767, 0.0325, 0.9659], ["Zr", 0.7584, 0.9394, 0.8121], ["O", 0.327, 0.8365, 0.6685], ["O", 0.4659, 0.5725, 0.8268], ["O", 0.9603, 0.4185, 0.79], ["Zr", 0.0323, 0.0416, 0.7136], ["Zr", 0.4854, 0.7988, 0.6917], ["O", 0.1677, 0.3466, 0.9629], ["Zr", 0.8209, 0.2755, 0.8209], ["O", 0.3154, 0.5937, 0.6784], ["Zr", 0.3963, 0.7211, 0.8256], ["O", 0.0787, 0.6668, 0.6893], ["O", 0.3131, 0.6352, 0.6207], ["Zr", 0.0871, 0.5411, 0.8803], ["P", 0.7227, 0.6967, 0.8712], ["O", 0.683, 0.6892, 0.7858], ["O", 0.6456, 0.7484, 0.8896], ["Zr", 0.8066, 0.3316, 0.9381], ["O", 0.2421, 0.1474, 0.7311], ["O", 0.4991, 0.0055, 0.6185], ["Zr", 0.6647, 0.2106, 0.7032], ["Zr", 0.62, 0.5336, 0.8173], ["O", 0.9378, 0.9216, 0.7999], ["Zr", 0.8591, 0.5952, 0.7035], ["O", 0.8221, 0.3781, 0.7287], ["Zr", 0.821, 0.3518, 0.6449], ["O", 0.6559, 0.5302, 0.8676], ["O", 0.5214, 0.2718, 0.7245], ["O", 0.5254, 0.9224, 0.9042], ["O", 0.6733, 0.3324, 0.6173], ["O", 0.2439, 0.7851, 0.8098], ["O", 0.5806, 0.8828, 0.8426], ["O", 0.1823, 0.8247, 0.6212], ["O", 0.8183, 0.9905, 0.9201], ["O", 0.326, 0.3726, 0.9204], ["O", 0.6553, 0.3347, 0.9663], ["P", 0.1753, 0.3348, 0.93], ["O", 0.8337, 0.6902, 0.6191], ["O", 0.6477, 0.174, 0.8555], ["O", 0.0318, 0.8406, 0.7246], ["O", 0.2488, 0.0856, 0.7926], ["O", 0.6441, 0.8217, 0.6719], ["O", 0.3243, 0.1553, 0.619], ["O", 0.8364, 0.7161, 0.677], ["O", 0.6712, 0.8335, 0.6176], ["O", 0.9792, 0.5106, 0.9634], ["O", 0.4984, 0.1078, 0.7725], ["O", 0.1917, 0.2798, 0.6776], ["O", 0.2755, 0.8102, 0.7472], ["O", 0.4894, 0.4145, 0.7828], ["Zr", 0.1432, 0.6387, 0.7749], ["Zr", 0.5224, 0.9542, 0.755], ["O", 0.4703, 0.4383, 0.6743], ["O", 0.8568, 0.1965, 0.6186], ["O", 0.5125, 0.0004, 0.9655], ["O", 0.9331, 0.3839, 0.8576], ["O", 0.9894, 0.6435, 0.8528], ["Zr", 0.6894, 0.0295, 0.8777], ["P", 0.9567, 0.0143, 0.933], ["P", 0.0282, 0.7759, 0.8708], ["O", 0.0144, 0.7343, 0.7804], ["O", 0.7527, 0.613, 0.7364], ["O", 0.9823, 0.0148, 0.6209], ["O", 0.7573, 0.4175, 0.6785], ["O", 0.7553, 0.7524, 0.8403], ["O", 0.9084, 0.5153, 0.9102], ["Zr", 0.351, 0.4654, 0.6466], ["O", 0.9947, 0.5184, 0.6188], ["O", 0.3074, 0.5969, 0.7855], ["O", 0.6181, 0.3373, 0.9121], ["O", 0.1556, 0.8205, 0.9645], ["Zr", 0.2206, 0.8624, 0.7075], ["Zr", 0.9977, 0.195, 0.6506], ["Zr", 0.3821, 0.2483, 0.6936], ["O", 0.9371, 0.0189, 0.6747], ["O", 0.0774, 0.1714, 0.9216], ["O", 0.0095, 0.9102, 0.926], ["O", 0.8323, 0.1985, 0.965]]}, "structure_after_r2scan": {"lattice_angstrom": [[9.228, 5.328, 0.0], [-9.228, 5.328, 0.0], [0.0, 0.0, 46.966]], "sites_fractional": [["Si", 0.9978, 0.5013, 0.5832], ["Si", 0.1679, 0.8292, 0.5852], ["Si", 0.9972, 0.0, 0.585], ["Si", 0.1677, 0.3297, 0.5837], ["Si", 0.3311, 0.6587, 0.5847], ["Si", 0.332, 0.1626, 0.5843], ["Si", 0.5022, 0.4996, 0.5824], ["Si", 0.6671, 0.8313, 0.5836], ["Si", 0.5017, 0.9979, 0.5835], ["Si", 0.6662, 0.3312, 0.5829], ["Si", 0.8322, 0.6675, 0.5841], ["Si", 0.8359, 0.1675, 0.5831], ["C", 0.1672, 0.6646, 0.5709], ["C", 0.333, 0.9968, 0.5707], ["C", 0.1655, 0.1634, 0.5708], ["C", 0.3325, 0.4964, 0.5701], ["C", 0.4974, 0.8284, 0.5713], ["C", 0.4986, 0.33, 0.5705], ["C", 0.6671, 0.6659, 0.5694], ["C", 0.8333, 0.0002, 0.5702], ["C", 0.6679, 0.1648, 0.5701], ["C", 0.8322, 0.5003, 0.5701], ["C", 0.0025, 0.8344, 0.5718], ["C", 0.0026, 0.3353, 0.5706], ["Si", 0.167, 0.6665, 0.5303], ["Si", 0.3327, 0.9991, 0.5303], ["Si", 0.1662, 0.1656, 0.5303], ["Si", 0.3329, 0.4994, 0.5299], ["Si", 0.4991, 0.8319, 0.5305], ["Si", 0.4996, 0.3324, 0.5301], ["Si", 0.6669, 0.6665, 0.5298], ["Si", 0.8334, 0.0, 0.5301], ["Si", 0.6669, 0.166, 0.5299], ["Si", 0.833, 0.5003, 0.53], ["Si", 0.0009, 0.8341, 0.5308], ["Si", 0.0007, 0.3339, 0.5301], ["C", 0.1667, 0.5, 0.5166], ["C", 0.3333, 0.8333, 0.5166], ["C", 0.1667, 1.0, 0.5166], ["C", 0.3333, 0.3333, 0.5166], ["C", 0.5, 0.6667, 0.5166], ["C", 0.5, 0.1667, 0.5166], ["C", 0.6667, 0.5, 0.5166], ["C", 0.8333, 0.8333, 0.5166], ["C", 0.6667, 1.0, 0.5166], ["C", 0.8333, 0.3333, 0.5166], ["C", 0.0, 0.6667, 0.5166], ["C", 0.0, 0.1667, 0.5166], ["Si", 0.1667, 0.5, 0.4763], ["Si", 0.3333, 0.8333, 0.4763], ["Si", 0.1667, 1.0, 0.4763], ["Si", 0.3333, 0.3333, 0.4763], ["Si", 0.5, 0.6667, 0.4763], ["Si", 0.5, 0.1667, 0.4763], ["Si", 0.6667, 0.5, 0.4763], ["Si", 0.8333, 0.8333, 0.4763], ["Si", 0.6667, 1.0, 0.4763], ["Si", 0.8333, 0.3333, 0.4763], ["Si", 0.0, 0.6667, 0.4763], ["Si", 0.0, 0.1667, 0.4763], ["C", 0.1667, 0.6667, 0.4628], ["C", 0.3333, 0.0, 0.4628], ["C", 0.1667, 0.1667, 0.4628], ["C", 0.3333, 0.5, 0.4628], ["C", 0.5, 0.8333, 0.4628], ["C", 0.5, 0.3333, 0.4628], ["C", 0.6667, 0.6667, 0.4628], ["C", 0.8333, 0.0, 0.4628], ["C", 0.6667, 0.1667, 0.4628], ["C", 0.8333, 0.5, 0.4628], ["C", 0.0, 0.8333, 0.4628], ["C", 0.0, 0.3333, 0.4628], ["Si", 0.1667, 0.6667, 0.4227], ["Si", 0.3333, 0.0, 0.4227], ["Si", 0.1667, 0.1667, 0.4227], ["Si", 0.3333, 0.5, 0.4227], ["Si", 0.5, 0.8333, 0.4227], ["Si", 0.5, 0.3333, 0.4227], ["Si", 0.6667, 0.6667, 0.4227], ["Si", 0.8333, 0.0, 0.4227], ["Si", 0.6667, 0.1667, 0.4227], ["Si", 0.8333, 0.5, 0.4227], ["Si", 0.0, 0.8333, 0.4227], ["Si", 0.0, 0.3333, 0.4227], ["C", 1.0, 0.5, 0.4094], ["C", 0.1667, 0.8333, 0.4094], ["C", 0.0, 0.0, 0.4094], ["C", 0.1667, 0.3333, 0.4094], ["C", 0.3333, 0.6667, 0.4094], ["C", 0.3333, 0.1667, 0.4094], ["C", 0.5, 0.5, 0.4094], ["C", 0.6667, 0.8333, 0.4094], ["C", 0.5, 1.0, 0.4094], ["C", 0.6667, 0.3333, 0.4094], ["C", 0.8333, 0.6667, 0.4094], ["C", 0.8333, 0.1667, 0.4094], ["Si", 1.0, 0.5, 0.3691], ["Si", 0.1667, 0.8333, 0.3691], ["Si", 0.0, 0.0, 0.3691], ["Si", 0.1667, 0.3333, 0.3691], ["Si", 0.3333, 0.6667, 0.3691], ["Si", 0.3333, 0.1667, 0.3691], ["Si", 0.5, 0.5, 0.3691], ["Si", 0.6667, 0.8333, 0.3691], ["Si", 0.5, 1.0, 0.3691], ["Si", 0.6667, 0.3333, 0.3691], ["Si", 0.8333, 0.6667, 0.3691], ["Si", 0.8333, 0.1667, 0.3691], ["C", 0.1667, 0.6667, 0.3556], ["C", 0.3333, 0.0, 0.3556], ["C", 0.1667, 0.1667, 0.3556], ["C", 0.3333, 0.5, 0.3556], ["C", 0.5, 0.8333, 0.3556], ["C", 0.5, 0.3333, 0.3556], ["C", 0.6667, 0.6667, 0.3556], ["C", 0.8333, 0.0, 0.3556], ["C", 0.6667, 0.1667, 0.3556], ["C", 0.8333, 0.5, 0.3556], ["C", 0.0, 0.8333, 0.3556], ["C", 0.0, 0.3333, 0.3556], ["H", 0.1667, 0.6667, 0.3328], ["H", 0.3333, 0.0, 0.3328], ["H", 0.1667, 0.1667, 0.3328], ["H", 0.3333, 0.5, 0.3328], ["H", 0.5, 0.8333, 0.3328], ["H", 0.5, 0.3333, 0.3328], ["H", 0.6667, 0.6667, 0.3328], ["H", 0.8333, 0.0, 0.3328], ["H", 0.6667, 0.1667, 0.3328], ["H", 0.8333, 0.5, 0.3328], ["H", 0.0, 0.8333, 0.3328], ["H", 0.0, 0.3333, 0.3328], ["Si", 0.9972, 0.5019, 0.9987], ["Si", 0.1662, 0.8323, 0.9994], ["Si", 0.9953, 0.0026, 0.0], ["Si", 0.1677, 0.336, 0.9993], ["Si", 0.3334, 0.6684, 0.9988], ["Si", 0.3339, 0.1673, 0.9997], ["Si", 0.5039, 0.5024, 0.0002], ["Si", 0.6665, 0.8344, 0.0004], ["Si", 0.5009, 0.002, 0.0002], ["Si", 0.6651, 0.3342, 0.0016], ["Si", 0.8326, 0.6679, 0.9994], ["Si", 0.8324, 0.1703, 0.9995], ["C", 0.1655, 0.6658, 0.0126], ["C", 0.3322, 0.0001, 0.0126], ["C", 0.1657, 0.168, 0.012], ["C", 0.3342, 0.5013, 0.0121], ["C", 0.499, 0.834, 0.0135], ["C", 0.4986, 0.3335, 0.0141], ["C", 0.6683, 0.669, 0.0134], ["C", 0.8316, 0.003, 0.0134], ["C", 0.6663, 0.1681, 0.0138], ["C", 0.8327, 0.5017, 0.0134], ["C", 0.9999, 0.8366, 0.0123], ["C", 0.0017, 0.3366, 0.0122], ["Si", 0.1664, 0.6661, 0.0531], ["Si", 0.333, 0.9998, 0.0533], ["Si", 0.1664, 0.1669, 0.0532], ["Si", 0.3333, 0.5003, 0.0531], ["Si", 0.4995, 0.8332, 0.0535], ["Si", 0.4997, 0.3331, 0.0539], ["Si", 0.6672, 0.6669, 0.0535], ["Si", 0.8327, 0.0005, 0.0536], ["Si", 0.6665, 0.1665, 0.0537], ["Si", 0.8334, 0.5005, 0.0535], ["Si", 0.9998, 0.8339, 0.0531], ["Si", 0.0005, 0.3343, 0.0531], ["C", 0.1667, 0.5, 0.0669], ["C", 0.3333, 0.8333, 0.0669], ["C", 0.1667, 1.0, 0.0669], ["C", 0.3333, 0.3333, 0.0669], ["C", 0.5, 0.6667, 0.0669], ["C", 0.5, 0.1667, 0.0669], ["C", 0.6667, 0.5, 0.0669], ["C", 0.8333, 0.8333, 0.0669], ["C", 0.6667, 1.0, 0.0669], ["C", 0.8333, 0.3333, 0.0669], ["C", 0.0, 0.6667, 0.0669], ["C", 0.0, 0.1667, 0.0669], ["Si", 0.1667, 0.5, 0.1072], ["Si", 0.3333, 0.8333, 0.1072], ["Si", 0.1667, 1.0, 0.1072], ["Si", 0.3333, 0.3333, 0.1072], ["Si", 0.5, 0.6667, 0.1072], ["Si", 0.5, 0.1667, 0.1072], ["Si", 0.6667, 0.5, 0.1072], ["Si", 0.8333, 0.8333, 0.1072], ["Si", 0.6667, 1.0, 0.1072], ["Si", 0.8333, 0.3333, 0.1072], ["Si", 0.0, 0.6667, 0.1072], ["Si", 0.0, 0.1667, 0.1072], ["C", 0.1667, 0.6667, 0.1206], ["C", 0.3333, 0.0, 0.1206], ["C", 0.1667, 0.1667, 0.1206], ["C", 0.3333, 0.5, 0.1206], ["C", 0.5, 0.8333, 0.1206], ["C", 0.5, 0.3333, 0.1206], ["C", 0.6667, 0.6667, 0.1206], ["C", 0.8333, 0.0, 0.1206], ["C", 0.6667, 0.1667, 0.1206], ["C", 0.8333, 0.5, 0.1206], ["C", 0.0, 0.8333, 0.1206], ["C", 0.0, 0.3333, 0.1206], ["Si", 0.1667, 0.6667, 0.1608], ["Si", 0.3333, 0.0, 0.1608], ["Si", 0.1667, 0.1667, 0.1608], ["Si", 0.3333, 0.5, 0.1608], ["Si", 0.5, 0.8333, 0.1608], ["Si", 0.5, 0.3333, 0.1608], ["Si", 0.6667, 0.6667, 0.1608], ["Si", 0.8333, 0.0, 0.1608], ["Si", 0.6667, 0.1667, 0.1608], ["Si", 0.8333, 0.5, 0.1608], ["Si", 0.0, 0.8333, 0.1608], ["Si", 0.0, 0.3333, 0.1608], ["C", 1.0, 0.5, 0.1741], ["C", 0.1667, 0.8333, 0.1741], ["C", 0.0, 0.0, 0.1741], ["C", 0.1667, 0.3333, 0.1741], ["C", 0.3333, 0.6667, 0.1741], ["C", 0.3333, 0.1667, 0.1741], ["C", 0.5, 0.5, 0.1741], ["C", 0.6667, 0.8333, 0.1741], ["C", 0.5, 1.0, 0.1741], ["C", 0.6667, 0.3333, 0.1741], ["C", 0.8333, 0.6667, 0.1741], ["C", 0.8333, 0.1667, 0.1741], ["Si", 1.0, 0.5, 0.2144], ["Si", 0.1667, 0.8333, 0.2144], ["Si", 0.0, 0.0, 0.2144], ["Si", 0.1667, 0.3333, 0.2144], ["Si", 0.3333, 0.6667, 0.2144], ["Si", 0.3333, 0.1667, 0.2144], ["Si", 0.5, 0.5, 0.2144], ["Si", 0.6667, 0.8333, 0.2144], ["Si", 0.5, 1.0, 0.2144], ["Si", 0.6667, 0.3333, 0.2144], ["Si", 0.8333, 0.6667, 0.2144], ["Si", 0.8333, 0.1667, 0.2144], ["C", 0.1667, 0.6667, 0.2279], ["C", 0.3333, 0.0, 0.2279], ["C", 0.1667, 0.1667, 0.2279], ["C", 0.3333, 0.5, 0.2279], ["C", 0.5, 0.8333, 0.2279], ["C", 0.5, 0.3333, 0.2279], ["C", 0.6667, 0.6667, 0.2279], ["C", 0.8333, 0.0, 0.2279], ["C", 0.6667, 0.1667, 0.2279], ["C", 0.8333, 0.5, 0.2279], ["C", 0.0, 0.8333, 0.2279], ["C", 0.0, 0.3333, 0.2279], ["H", 0.1667, 0.6667, 0.2507], ["H", 0.3333, 0.0, 0.2507], ["H", 0.1667, 0.1667, 0.2507], ["H", 0.3333, 0.5, 0.2507], ["H", 0.5, 0.8333, 0.2507], ["H", 0.5, 0.3333, 0.2507], ["H", 0.6667, 0.6667, 0.2507], ["H", 0.8333, 0.0, 0.2507], ["H", 0.6667, 0.1667, 0.2507], ["H", 0.8333, 0.5, 0.2507], ["H", 0.0, 0.8333, 0.2507], ["H", 0.0, 0.3333, 0.2507], ["O", 0.1716, 0.318, 0.6194], ["O", 0.3579, 0.4307, 0.7325], ["O", 0.5644, 0.8158, 0.7869], ["Zr", 0.9037, 0.2587, 0.7525], ["O", 0.7174, 0.0819, 0.7351], ["Zr", 0.9994, 0.6961, 0.9384], ["O", 0.8433, 0.6693, 0.9643], ["O", 0.9013, 0.7412, 0.8841], ["Zr", 0.4888, 0.3362, 0.9412], ["O", 0.7156, 0.3729, 0.8286], ["O", 0.8818, 0.9307, 0.7415], ["O", 0.1312, 0.7494, 0.8966], ["Zr", 0.1307, 0.8753, 0.8094], ["O", 0.1174, 0.4038, 0.9148], ["Zr", 0.8131, 0.8165, 0.6458], ["O", 0.512, 0.7316, 0.732], ["Zr", 0.7307, 0.3397, 0.8748], ["O", 0.3443, 0.1768, 0.9648], ["Zr", 0.5113, 0.8442, 0.9439], ["O", 0.7955, 0.104, 0.7895], ["Zr", 0.3566, 0.0075, 0.6432], ["O", 0.2242, 0.0043, 0.6827], ["O", 0.1248, 0.9053, 0.8544], ["O", 0.5007, 0.1548, 0.6717], ["O", 0.2683, 0.6023, 0.8591], ["O", 0.3428, 0.6776, 0.9639], ["O", 0.7792, 0.2009, 0.903], ["Zr", 0.1914, 0.4081, 0.7104], ["O", 0.8527, 0.0728, 0.8419], ["O", 0.6638, 0.835, 0.9657], ["O", 0.0292, 0.2115, 0.7253], ["O", 0.1051, 0.4746, 0.7406], ["O", 0.7917, 0.1705, 0.6716], ["O", 0.4974, 0.5012, 0.6169], ["Zr", 0.4026, 0.194, 0.7632], ["Zr", 0.4863, 0.584, 0.763], ["Zr", 0.8818, 0.764, 0.76], ["O", 0.4763, 0.9548, 0.7111], ["O", 0.5192, 0.4983, 0.9658], ["O", 0.0464, 0.4011, 0.6617], ["Zr", 0.1628, 0.6246, 0.6492], ["O", 0.9746, 0.0167, 0.9652], ["Zr", 0.767, 0.9156, 0.8113], ["O", 0.3289, 0.8208, 0.6681], ["O", 0.4769, 0.5496, 0.8282], ["O", 0.9661, 0.3916, 0.7907], ["Zr", 0.0343, 0.0189, 0.7128], ["Zr", 0.4867, 0.7779, 0.691], ["O", 0.1695, 0.3396, 0.9631], ["Zr", 0.8256, 0.2469, 0.822], ["O", 0.3157, 0.5737, 0.6782], ["Zr", 0.4056, 0.6954, 0.8257], ["O", 0.084, 0.6481, 0.6899], ["O", 0.3113, 0.6271, 0.6204], ["Zr", 0.0922, 0.5219, 0.8803], ["P", 0.7438, 0.6858, 0.8697], ["O", 0.691, 0.6642, 0.7856], ["O", 0.6765, 0.7558, 0.886], ["Zr", 0.8054, 0.3174, 0.9378], ["O", 0.2437, 0.1253, 0.7315], ["O", 0.5003, 0.0004, 0.6183], ["Zr", 0.6667, 0.1903, 0.7033], ["Zr", 0.6272, 0.5092, 0.8171], ["O", 0.948, 0.8988, 0.799], ["Zr", 0.8639, 0.5797, 0.703], ["O", 0.8252, 0.3547, 0.7291], ["Zr", 0.8198, 0.3376, 0.6443], ["O", 0.6717, 0.5193, 0.8691], ["O", 0.5243, 0.252, 0.7247], ["O", 0.5313, 0.898, 0.9037], ["O", 0.6748, 0.3267, 0.6174], ["O", 0.2549, 0.7611, 0.8094], ["O", 0.5914, 0.8597, 0.8416], ["O", 0.1824, 0.818, 0.6209], ["O", 0.8424, 0.9901, 0.9169], ["O", 0.3372, 0.377, 0.921], ["O", 0.6593, 0.3318, 0.9662], ["P", 0.1839, 0.3271, 0.9306], ["O", 0.8332, 0.6809, 0.6184], ["O", 0.6577, 0.1451, 0.8554], ["O", 0.0379, 0.8195, 0.7251], ["O", 0.255, 0.0555, 0.7921], ["O", 0.6394, 0.7849, 0.6715], ["O", 0.3261, 0.148, 0.6193], ["O", 0.8517, 0.7053, 0.6763], ["O", 0.6772, 0.8318, 0.6176], ["O", 0.9798, 0.5042, 0.9633], ["O", 0.5024, 0.0837, 0.7714], ["O", 0.1916, 0.263, 0.6772], ["O", 0.2802, 0.7827, 0.7468], ["O", 0.4946, 0.3919, 0.7827], ["Zr", 0.1498, 0.6107, 0.7753], ["Zr", 0.5278, 0.9298, 0.7547], ["O", 0.4711, 0.4145, 0.6732], ["O", 0.8561, 0.188, 0.6183], ["O", 0.5065, 0.0005, 0.9653], ["O", 0.9368, 0.3649, 0.8581], ["O", 0.0114, 0.6357, 0.8517], ["Zr", 0.7031, 0.0006, 0.8789], ["P", 0.9721, 0.0058, 0.9322], ["P", 0.049, 0.7648, 0.8708], ["O", 0.0219, 0.7072, 0.7803], ["O", 0.7542, 0.5965, 0.7355], ["O", 0.9828, 0.0078, 0.6206], ["O", 0.7583, 0.3991, 0.6791], ["O", 0.7746, 0.7298, 0.8382], ["O", 0.9079, 0.4958, 0.9091], ["Zr", 0.3537, 0.4492, 0.6464], ["O", 0.9924, 0.51, 0.6189], ["O", 0.3185, 0.5713, 0.7854], ["O", 0.6155, 0.313, 0.9122], ["O", 0.1569, 0.814, 0.9647], ["Zr", 0.2271, 0.8441, 0.7079], ["Zr", 0.9965, 0.1806, 0.6501], ["Zr", 0.3841, 0.2301, 0.6941], ["O", 0.9367, 0.0037, 0.6745], ["O", 0.1021, 0.162, 0.9228], ["O", 0.0216, 0.8993, 0.9253], ["O", 0.8325, 0.1886, 0.965]]}, "definitions": "The barrier for holes is the channel's valence edge less the insulator's, and that for electrons is the insulator's conduction edge less the channel's. By our own rule, the glass's valence edge passes over one filled level for every 20 anions, which in oxides usually puts it 0.2 to 0.7 eV under the highest, and with nitrogen can put it further. Its conduction edge passes over up to as many empty levels that are spread over fewer than ten atoms.", "run_times": ["r²SCAN and HSE06 on the channel's crystal (8 atoms): 8 s on 16 vCPUs (Intel Xeon).", "melt, quench and vibrations of the glass with PET-MAD, 6 runs (107 atoms): 3,050 to 3,135 s each on 4 vCPUs (AMD EPYC).", "r²SCAN relaxation of the glass in the DFT code, 6 runs (107 atoms): 244 to 1,217 s each on 16 vCPUs (AMD EPYC, Intel Xeon).", "levels of the glass in the DFT code, once with HSE06 and twice with dielectric-dependent PBE0, 6 runs (107 atoms): 232 to 484 s each on 16 vCPUs (AMD EPYC, Intel Xeon).", "melt and quench of the insulator on the channel with PET-MAD, 10 runs (287 atoms): 834 to 2,010 s each on 16 vCPUs (AMD EPYC, Intel Xeon).", "r²SCAN relaxation of the stack in the DFT code, 10 runs (383 atoms): 207 to 511 s each on 16 vCPUs (AMD EPYC, Intel Xeon)."]}